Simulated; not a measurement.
{"formula": "Ti2GeC", "space_group": "P6_3/mmc", "property": "sound speeds, the Debye temperature, and rough estimates of the thermal conductivity", "method": {"name": "Christoffel's equation for sound, starting from the crystal as relaxed in revPBE+D3", "program": "dft", "run_in": "revPBE+D3", "by_quantity": ["Debye temperature, longitudinal speed of sound, transverse speed of sound: revPBE+D3, from the elastic constants"], "in_general": "The elastic constants, from strained cells in the ground state's own method, give the speeds and the Debye temperature. Cahill's model gives the conductivity of a glass, and Slack's formula a rough one for the crystal, with no scattering calculated and the anharmonicity guessed from Poisson's ratio. In our test on 51 measured crystals, with r²SCAN's elastic constants, Slack's was typically off by a factor of 2.6, either way. The ground state's own program gives the stresses. Our own scripts fit the elastic constants to them, and apply the published formulas."}, "structure": {"cell": {"a": 3.026, "c": 12.813}, "sites": [["Ti", "4f", "1/3", "2/3", 0.5903], ["Ge", "2c", "1/3", "2/3", 0.25], ["C", "2a", 0, 0, 0]], "relaxed_in": "revPBE+D3", "starting_structure": "a calculated one from the Materials Project"}, "values": {"longitudinal_sound_speed_of_a_polycrystal_in_km/s": 7.66, "shear_sound_speed_of_a_polycrystal_in_km/s": 4.63, "Debye_mean_of_the_sound_speeds_in_km/s": 5.11, "highest_sound_speed_in_any_direction_in_km/s": 7.89, "lowest_sound_speed_in_any_direction_in_km/s": 4.31, "acoustic_impedance_of_a_polycrystal_in_MRayl": 45.1, "Debye_temperature_from_the_elastic_constants_in_K": 652, "least_lattice_thermal_conductivity_at_300_K_by_Cahill's_model_in_W/(m_K)": 1.34, "lattice_thermal_conductivity_at_300_K_by_Slack's_formula_in_W/(m_K)": null}, "notes_on_the_results": {"notes": ["Sound, from the elastic constants by the DFT code's revPBE+D3: in a polycrystal 7.66 km/s lengthwise and 4.63 in shear, from a bulk modulus of 177 GPa, a shear modulus of 126 GPa and a density of 5.89 g/cm³. Its acoustic impedance is 45.1 MRayl.", "The three waves' speeds in km/s are 7.41, 4.99 and 4.49 along a; 7.54, 4.99 and 4.99 along c. Over all directions they range from 4.31 to 7.89.", "Debye temperature: 652 K, from a mean speed of 5.11 km/s, which is over the single crystal's directions and weights the slowest waves most.", "Cahill's model gives 1.34 W/(m K) at 300 K for the conductivity that its lattice would have as a glass, which is roughly the least that it could have.", "In revPBE+D3 it is a metal, whose electrons carry and scatter heat, so Slack's estimate is left out."]}, "run_times": {"this_calculation": ["revPBE+D3 relaxation in a fixed cell for the elastic constants, 4 runs (8 atoms, 2,904 k-points): from 8 s (3 steps) to 82 s (5 steps) on 16 vCPUs, summing to 3.1 min."]}}